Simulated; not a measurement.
{"formula": "NaCu4F8", "space_group": "C2/m", "property": "band gap", "method": {"name": "HSE06, without phonons or spin–orbit coupling", "program": "The DFT code, with its own PAW data", "known_error": "In our tests on 44 magnetic insulators of 3d metals, HSE06 missed the measured gap, mostly an edge of absorption, by 0.7 eV on average, and was usually too wide."}, "notes": ["The remaining notes are on the crystal's structure and ground state.", "Without a U, r²SCAN can turn an insulating oxide or halide with moments into a metal.", "r²SCAN can give a metal moments that are too large, or that the real one lacks, and can choose the wrong order."], "caution": "The crystal's structure or ground state is in some doubt; see the notes after the results.", "structure": {"cell": {"a": 10.875, "b": 5.906, "c": 7.358, "beta": 128.48}, "sites": [["Na", "2a", 0, 0, 0], ["Cu", "4h", 0, 0.2485, 0.5], ["Cu", "4i", 0.2719, 0, 0.0074], ["F", "4i", 0.0065, 0, 0.3299], ["F", "4i", 0.4867, 0, 0.6588], ["F", "8j", 0.2154, 0.2351, 0.1384]], "relaxed_in": "r²SCAN", "starting_structure": "a calculated one from the Alexandria database"}, "values": {"band_gap_eV": 0.2, "gap_type": null, "least_direct_gap_eV": null, "sizes_of_the_largest_moments_within_atomic_spheres_μB": {"Cu": 0.68}}, "ground_state": {"method": "r²SCAN", "program": "dft", "energy_above_hull_meV_per_atom": 95, "band_gap_eV": 0.0, "magnetic_order": "ferromagnetic", "kind_of_order_is_decided_in_this_method": false}, "notes_on_the_results": {"notes": ["By itself the majority spin has a gap of 5.72 eV, and the minority spin one of 0.20.", "The band edges were sought over the whole zone, but the least direct gap wasn't.", "HSE06's state is the lowest that the DFT code found in a search among other orbitals, spin states and valences, in the ground state's cell and magnetic order.", "It lies 2.2 meV per atom below the state that HSE06 reaches without a search, which has no gap.", "Its electrons have less symmetry than the structure, which wasn't relaxed in that state.", "A distortion would probably widen the gap.", "The search can miss a lower state, and doesn't try orders of the charges or orbitals that need a larger cell.", "The gap is from a k-mesh of 100 points, and changes by under 1% on one of 294.", "The remaining notes are on the crystal's structure and ground state.", "The magnetic order is undecided, since the lowest states are too close to rank with confidence.", "The ground state's Fermi level lies less than 0.1 eV above a gap of about 1.0 eV, with 1 electron between them for every 13 atoms."]}, "run_times": {"this_property": ["HSE06 single point (13 atoms, 100 k-points, spin-polarised): 2.6 min on 16 vCPUs (Intel Xeon).", "HSE06 search for a lower state of the electrons (13 atoms, 100 k-points, spin-polarised): 16 min on 16 vCPUs (Intel Xeon).", "HSE06 single point with a search for the band edges (13 atoms, 100 k-points, spin-polarised): 78 s on 16 vCPUs (Intel Xeon).", "HSE06 single point with a search for the band edges, on a denser k-mesh (13 atoms, 294 k-points, spin-polarised): 6.7 min on 16 vCPUs (Intel Xeon).", "Together these used 7.1 vCPU-hours."]}}